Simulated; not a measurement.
{"formula": "Ba3YIrO6", "space_group": "R-3c", "property": "spin–orbit splittings at the band edges", "method": {"name": "r²SCAN with spin–orbit coupling", "program": "dft", "known_error": "In our tests on 11 semiconductors with no atom heavier than tellurium, r²SCAN's split-off energies were typically 5% under the measured ones (in Carrier and Wei, arXiv:cond-mat/0403409), while its gaps are usually too narrow, and its spin splittings have had only one test against measurement (Sakano et al., arXiv:1205.3005)."}, "notes": ["The bands, and so the gap, were made self-consistent with spin–orbit coupling, with no atom moved.", "The crystal has an inversion, which with time reversal keeps every level twofold, so no band's spins are split.", "Coordinates of k are in the reciprocal axes of the conventional cell.", "The remaining notes are on the crystal's structure and ground state.", "In our tests on compounds of Rh, Ir, Pd, Pt or Au with oxygen or a halogen, the gap in r²SCAN was typically 30 to 50% narrower than HSE06's, which may itself be too wide.", "With spin–orbit coupling a gap in r²SCAN is usually too narrow, so it needn't be nearer the real one than the gap without."], "values": {"r²SCAN_gap_without_the_coupling_eV": 2.42, "r²SCAN_gap_with_the_coupling_eV": 2.19, "valence_top_at": "near k = (0.17, 0.75, 0.42)", "conduction_bottom_at": "near k = (0.12, 0, 0)", "valence_spin_splitting_meV": 0, "valence_spin_splitting_coefficient_α_eV_Å": 0, "conduction_spin_splitting_meV": 0, "conduction_spin_splitting_coefficient_α_eV_Å": 0}, "structure": {"cell": {"a": 10.286, "c": 11.64}, "sites": [["Ba", "18e", 0.3675, 0, 0.25], ["Y", "6a", 0, 0, 0.25], ["Ir", "6b", 0, 0, 0], ["O", "36f", 0.0184, 0.1684, 0.3857]], "relaxed_in": "r²SCAN", "starting_structure": "a guess, made by putting other elements into another crystal's structure, and relaxing or resizing it with learned potentials"}, "ground_state": {"method": "r²SCAN", "program": "dft", "energy_above_hull_meV_per_atom": 0, "magnetic_order": "none"}, "notes_on_the_results": {"notes": ["Without the coupling, the valence edge at the zone-boundary point k = (0.5, 0.5, 0) has three levels within 120 meV. With it, the second pair of levels there lies 102 meV lower than the first, and the third 466 meV lower. The closest fit to one threefold level has a split-off energy of 405 meV. That doesn't count as a value, since without the coupling another level lies only 65 meV beyond them, and may be among those pairs.", "Without the coupling, the conduction edge isn't a threefold level that lies clear of the other bands, so it gets no split-off energy."]}, "run_times": {"this_property": ["r²SCAN+SOC single point with band energies (22 atoms, 32 k-points, with a search for the band edges over many further k-points): 26 s on 16 vCPUs (AMD EPYC)."]}}